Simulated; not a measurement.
{"formula": "CsNiPuS3", "space_group": "Cmcm", "property": "effective masses", "method": {"name": "r²SCAN+rVV10 without spin–orbit coupling or phonons, as the bare bands' conductivity masses, averaged over each edge's carriers at 300 K", "program": "The DFT code and BoltzTraP2 26.3.1", "known_error": "Our tests don't cover masses that fail their checks, or that are from a gap under 0.1 eV."}, "notes": ["Values are capped at 50 mₑ. A heavier mass is only rough, and the interpolation's noise can make it far too light.", "In reality an actinide's 5f bands are much changed by spin–orbit coupling and by correlation, which are left out, so the figures for any edge that is made of them are only a rough guide.", "The remaining notes are on the crystal's structure and ground state.", "A partly filled 5f shell has several states in r²SCAN, and a calculation can end in one that is up to 0.1 eV per atom above the lowest, with another gap and another ranking of the magnetic orders.", "r²SCAN puts the filled 5f levels of plutonium too high and the empty ones too low, so the real gap may be much wider than r²SCAN's.", "r²SCAN+rVV10 can choose the wrong magnetic order, or give one to a crystal that really has none."], "caution": "Some of these results are doubtful; see the notes after them.", "values": {"electron_mass_mₑ": null, "hole_mass_mₑ": null}, "structure": {"cell": {"a": 3.964, "b": 14.974, "c": 10.331}, "sites": [["Cs", "4c", 0, 0.2631, 0.25], ["Ni", "4c", 0, 0.5367, 0.25], ["Pu", "4a", 0, 0, 0], ["S", "4c", 0, 0.956, 0.25], ["S", "8f", 0, 0.3848, 0.563]], "relaxed_in": "r²SCAN+rVV10", "starting_structure": "a calculated one from the Open Quantum Materials Database"}, "ground_state": {"method": "r²SCAN+rVV10", "program": "dft", "energy_above_hull_meV_per_atom": 0, "magnetic_order": "ferrimagnetic", "kind_of_order_is_decided_in_this_method": false}, "notes_on_the_results": {"notes": ["Carrier masses, by BoltzTraP2 on the DFT code's bands in r²SCAN+rVV10 without spin–orbit coupling, whose gap is 0.07 eV. They are averaged over the carriers in all of a band edge's valleys at 300 K, with one relaxation time. Below, k is in the reciprocal axes of the conventional cell. The figures in these notes are only a guide, and aren't given as values.", "Electrons, whose edge lies at the zone-boundary point k = (0.5, 0.5, 0): 2.41 mₑ along a, 3.51 along c and 190 along b, with a harmonic mean of 4.26. Their density-of-states mass, that of one band with both spins which would hold as many carriers as all their valleys do, is 4.62 mₑ. At the edge's own wavevector, the next band of its spin lies 0.09 eV higher. Among the states within 0.1 eV of the edge, that vertical distance falls to zero. The other spin's edge lies about 1.27 eV higher.", "Holes, whose edge lies at the zone-boundary point k = (0, 1, 0): 0.87 mₑ along a, 14.7 along c and 56 along b, with a harmonic mean of 2.44. Their density-of-states mass, that of one band with both spins which would hold as many carriers as all their valleys do, is 3.83 mₑ. At the edge's own wavevector, the next band of its spin lies 0.03 eV lower. Among the states within 0.1 eV of the edge, that vertical distance falls to zero. The other spin's edge lies about 0.49 eV lower.", "With a gap under 0.1 eV the masses are unsure, since a slight error in the levels could close it, or change a light mass greatly.", "The remaining notes are on the crystal's structure and ground state.", "The ground state's moments on plutonium are the spins alone, without the orbital moments that spin–orbit coupling brings. The real moments on plutonium, and their order, may be quite different, or they may vanish.", "The magnetic order is undecided, since the lowest states are too close to rank with confidence."]}, "run_times": {"this_property": ["r²SCAN+rVV10 single point with band energies, 7 runs (12 atoms, 320 k-points, spin-polarised): from 50 s (bands at 66 k-points) to 3.0 min (bands at 320 k-points) on 16 vCPUs, summing to 14 min.", "BoltzTraP2, band interpolation and Boltzmann transport (12 atoms, 12 bands, 590 irreducible k-points): 16 s on 4 vCPUs (AMD EPYC).", "Together these used 3.8 vCPU-hours."]}}